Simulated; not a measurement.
{"formula": "ScRuP", "space_group": "Pnma", "property": "relaxed structure and formation energy", "method": {"name": "r²SCAN", "program": "dft", "known_error": "On compounds other than oxides and halides in our tests, it missed measured formation enthalpies by 0.06 eV per atom and volumes by 1.6% on average. Its competing phases and elements may have used any of our builds. Put on one zero, their energies agreed within 0.13 meV per atom in nine of ten, but about one magnetic run in fifty ended in another state."}, "notes": ["A learned potential took the relaxation's first steps, and DFT finished it. No distortion of lower symmetry was looked for, except any that an order of spins or orbitals brings, so the crystal may be unstable against one.", "The hull is built from a list of measured and predicted phases of these elements, in the same method. Most of those were relaxed by a learned potential and then loosely by DFT, which in a few left the potential's cell as it was.", "In our tests the cohesive energies of 22 transition metals missed by 0.4 eV per atom on average, and a compound carries its elements' errors in proportion.", "The states at the Fermi level are averaged over about 0.1 eV.", "The formation energy is relative to hcp Sc (ferromagnetic in r²SCAN, unlike the real metal; the moments lower that metal by about 40 meV per Sc atom), hcp Ru and black P (measured enthalpies usually start from red P or else from white P, which lies higher)."], "values": {"formation_energy_eV_per_atom": -1.234, "energy_above_hull_meV_per_atom": 57, "cohesive_energy_eV_per_atom": 5.8, "band_gap_eV": 0.0, "states_at_fermi_level_per_eV_per_atom": 0.33, "unenhanced_sommerfeld_coefficient_mJ_per_K2_per_mol_of_atoms": 0.79, "density_g_per_cm3": 6.51, "volume_Å3_per_atom": 15.04, "magnetic_order": "none", "dimensions_of_bonding": 3, "is_polar": false, "nearest_neighbours_Å": {"Ru–P": 2.39, "Sc–P": 2.72}, "neighbours": {"Sc": "5 P (2 at 2.72 and 3 at 2.78 Å), 6 Ru at 2.88 to 2.99 Å and 4 Sc (2 at 3.30 and 2 at 3.33 Å) [1 more P at 3.52 Å]", "Ru": "4 P (1 at 2.39, 2 at 2.40 and 1 at 2.44 Å), 6 Sc at 2.88 to 2.99 Å and 2 Ru at 2.90 Å [RuP₄ tetrahedron, angles 99 to 118°]", "P": "4 Ru (1 at 2.39, 2 at 2.40 and 1 at 2.44 Å) and 5 Sc (2 at 2.72 and 3 at 2.78 Å)"}, "lowest_mixture_of_other_formulas": [{"formula": "ScP", "space_group": "Fm-3m", "share_of_atoms": 0.667, "formation_energy_eV_per_atom": -1.693, "structure_is_from": "the Materials Project"}, {"formula": "Ru", "share_of_atoms": 0.333}], "energy_above_that_mixture_meV_per_atom": -106}, "structure": {"cell": {"a": 6.358, "b": 3.913, "c": 7.255}, "sites": [["Sc", "4c", 0.0192, 0.25, 0.1826], ["Ru", "4c", 0.1532, 0.25, 0.5617], ["P", "4c", 0.2831, 0.25, 0.8779]], "relaxed_in": "r²SCAN", "before_relaxation": {"source": "a calculated one from the Open Quantum Materials Database", "space_group": "Pnma", "cell": {"a": 6.379, "b": 3.912, "c": 7.321}, "sites": [["Sc", "4c", 0.0213, 0.25, 0.1813], ["Ru", "4c", 0.1534, 0.25, 0.5618], ["P", "4c", 0.281, 0.25, 0.8766]]}}, "notes_on_the_results": {"notes": ["Through its 5 P, Sc shares edges with 6 Sc and 6 Ru, and corners with 8 Sc (Sc–P–Sc 134 to 138°) and 8 Ru. Through its 4 P, Ru shares edges with 6 Sc and 2 Ru, and corners with 8 Sc and 8 Ru (Ru–P–Ru 109 to 125°).", "The crystal lies 57 meV per atom above another structure of this formula, one from the Materials Project in space group P-62m. That structure has a formation energy of −1.291 eV per atom and 14.9 Å³ per atom, and is listed with 9 atoms in its primitive cell. On its own mesh of k-points, that structure's gap is zero in r²SCAN. The Materials Project or the COD lists a sample in that space group.", "No lower state came from starting with parallel spins."]}, "run_times": {"relaxation_and_ground_state": ["The learned potential PET-MAD, first guess at the structure, which DFT may not use (12 atoms): 14 s on 4 vCPUs (AMD EPYC).", "r²SCAN single point, 5 runs (12 atoms): from 28 s (200 k-points, light settings) to 54 s (200 k-points, spin-polarised, light settings) on 4 vCPUs (Intel Xeon), summing to 3.1 min.", "r²SCAN relaxation (12 atoms, 224 k-points, 6 steps): 12 s on 16 vCPUs (Intel Xeon).", "r²SCAN single point with band energies (12 atoms, 240 k-points, bands at 220 k-points): 13 s on 16 vCPUs (Intel Xeon).", "Together these used 20 vCPU-minutes."]}}